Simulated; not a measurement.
{"formula": "Ba6Rh2AsBr3", "space_group": "C2/m", "property": "electric field gradients and quadrupole couplings", "method": {"name": "r²SCAN+rVV10", "program": "dft", "known_error": "In our tests on 74 crystals, 83 quadrupole couplings of various elements lay typically 10% from the measured ones, and within 25% four times in five, though small ones can be far off."}, "notes": ["The gradients are for atoms at rest. Vzz is the tensor's principal value of largest size. A coupling is the size of eQVzz/h, for the isotope's tabulated quadrupole moment Q (Stone, IAEA, INDC(NDS)-0833, 2021). A site's number counts its element's sites in the structure's order.", "The remaining notes are on the crystal's structure and ground state.", "In our tests on compounds of Rh, Ir, Pd, Pt or Au with oxygen or a halogen, the gap in r²SCAN+rVV10 was typically 30 to 50% narrower than HSE06's, which may itself be too wide."], "values": {"sites": {"Ba1": {"Vzz_1e21_V_per_m2": -6.11, "asymmetry": 0.14, "isotope": "137Ba", "quadrupole_coupling_size_MHz": 34.8, "highest_NQR_line_MHz": 17.5}, "Ba2": {"Vzz_1e21_V_per_m2": -6.16, "asymmetry": 0.19, "isotope": "137Ba", "quadrupole_coupling_size_MHz": 35.1, "highest_NQR_line_MHz": 17.7}, "Rh": {"Vzz_1e21_V_per_m2": -0.34, "asymmetry": 0.08}, "As": {"Vzz_1e21_V_per_m2": 4.07, "asymmetry": 0.01, "isotope": "75As", "quadrupole_coupling_size_MHz": 30.6, "highest_NQR_line_MHz": 15.3}, "Br1": {"Vzz_1e21_V_per_m2": 1.45, "asymmetry": 0.4, "Vzz_axis": "along b", "isotope": "79Br", "quadrupole_coupling_size_MHz": 10.9, "highest_NQR_line_MHz": 5.57}, "Br2": {"Vzz_1e21_V_per_m2": 0.86, "asymmetry": 0.38, "Vzz_axis": "at 65° to its shortest bond (to Ba)", "isotope": "79Br", "quadrupole_coupling_size_MHz": 6.44, "highest_NQR_line_MHz": 3.3}}}, "structure": {"cell": {"a": 7.923, "b": 13.724, "c": 8.273, "beta": 108.65}, "sites": [["Ba", "4i", 0.2747, 0, 0.7894], ["Ba", "8j", 0.2428, 0.1726, 0.2106], ["Rh", "4g", 0, 0.333, 0], ["As", "2a", 0, 0, 0], ["Br", "2d", 0, 0.5, 0.5], ["Br", "4h", 0, 0.1642, 0.5]], "relaxed_in": "r²SCAN+rVV10", "starting_structure": "a calculated one from the Alexandria database"}, "ground_state": {"method": "r²SCAN+rVV10", "program": "dft", "energy_above_hull_meV_per_atom": 2, "magnetic_order": "none"}, "notes_on_the_results": {"notes": ["By Löwdin's projections, Br1's p orbital along the axis of Vzz holds 1.81 electrons, and the two across it 1.80 each on average; Br2's p orbital along the axis of Vzz holds 1.81 electrons, and the two across it 1.80 each on average. These counts move charge from anions to cations, so they compare only between sites with like neighbours, and to about 0.03 electron. In our tests an imbalance of under 0.2 electron followed the gradient poorly."]}, "run_times": {"this_property": ["r²SCAN+rVV10 single point with electric field gradients (12 atoms, 100 k-points): 16 s on 16 vCPUs (Intel Xeon).", "r²SCAN+rVV10 single point (12 atoms, 100 k-points): 9 s on 16 vCPUs (AMD EPYC).", "Together these used 6.7 vCPU-minutes."]}}